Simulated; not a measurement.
{"material": "Pm-3m NiAl(111) on P6/mmm AlB₂(0001)", "family": "joints between two conductors", "design": {"substrate": "AlB2", "film": "NiAl", "fit": 1}, "method": "One abrupt interface between two stoichiometric slabs in vacuum, at 0 K, with the film strained to the substrate. Indices are on the axes of each space group's standard setting. Each crystal was relaxed beforehand in r²SCAN+rVV10 in VASP. The learned potential PET-MAD ranked its faces and endings, and with D3 chose the arrangement, and but for magnetic metals and some other magnets set the film's thinning and inner displacements and each slab's far face, which DFT holds as they are. r²SCAN+rVV10 in our DFT code (PAW, 480 eV, dipole correction) relaxed up to 6 Å on each side of the interface, and the same atoms of each slab alone, for up to three pairs of endings. The values are those of the pair with the highest work of separation less the cost of its two cuts, which is the potential's less what the bare slabs gain in DFT.", "check_against_measurements": {"summary": "The works were compared with published values for 30 pairs. The 6 pairs of solid elements, whose values rest on estimated surface energies, were 0.27 J/m² off (root mean square), but the 24 of a metal on a carbide, nitride or boride, mostly measured as liquid drops and then raised by 28% (the median by which the solid metals' calculated surface energies exceed their liquids' measured surface tensions), were 1.3 J/m² too high on average, and their differences hardly beat predicting none (1.15 against 1.26 J/m²). The work functions of 41 faces, nearly all of elements, were 0.31 eV off, and 0.11 eV too low on average. Works between other compounds, and the distance, are unchecked. About a fifth of the library was added after this comparison: most of its magnets, ordered alloys and semimetals, every crystal of over 24 atoms, and those with Pr, Nd or a noble gas.", "properties": {"work of separation": {"bar": "missed, with an error in a change of 1.18 J/m², against a bar of 0.45 and 1.44 for predicting no change", "least_change_taken_as_resolved": "1.45 J/m²"}, "contact potential": {"bar": "missed, with an error in a change of 0.41 eV, against a bar of 0.30 and 0.82 for predicting no change", "least_change_taken_as_resolved": "0.45 eV"}}}, "warnings": ["Nothing tests how far the two crystals would react in time, or whether this interface could be grown. Other faces, endings or oxygen contents can give very different values."], "caution": "Some of these results are doubtful; see the notes after them.", "substrate": {"formula": "AlB2", "space_group": "P6/mmm", "lattice_lengths_A": [2.988, 2.988, 3.265], "face": "(0001)", "cells_in_the_ending": 1, "outer_planes_before_relaxing": "Al, B₂ at 1.6 Å", "on_the_relaxed_bare_face": "each element's outermost atom lies at a depth of 0.0 Å for Al and 1.8 Å for B", "bare_work_function_eV": 4.51}, "film": {"formula": "NiAl", "space_group": "Pm-3m", "lattice_lengths_A": [2.857, 2.857, 2.857], "face": "(111)", "cells_in_the_ending": 1, "outer_planes_before_relaxing": "Ni, Al at 0.8 Å, Ni at 1.6 Å, Al at 2.5 Å", "on_the_relaxed_bare_face": "each element's outermost atom lies at a depth of 0.0 Å for Ni and 0.5 Å for Al", "note": "The lattice lengths are the unstrained crystal's, and the bare levels the strained film's.", "bare_work_function_eV": 4.42}, "fit": "7 cells of NiAl(111) on 13 of AlB₂(0001), with [12-3] along [7-5-20], in 100.5 Å² and 254 atoms; the film is strained by +0.8% and +0.8% in the plane and −0.1% along its normal", "values": {"work_of_separation_J_per_m2": 3.31, "shortest_distance_across_A": 2.22, "contact_potential_eV": -0.1}, "standard_errors": {"work_of_separation_J_per_m2": 0.03, "contact_potential_eV": 0.76, "shortest_distance_across_A": 0.14}, "definitions": {"work_of_separation_J_per_m2": "The energy to part the interface into two relaxed slabs, with the film still strained.", "shortest_distance_across_A": "The shortest distance between an atom of the substrate and one of the film.", "contact_potential_eV": "The film's work function less the substrate's, on the bare faces that join.", "standard_errors": "Rough allowances for tied endings, a field in a slab, charge in r²SCAN's bands or a semimetal's gap on the k-mesh. They aren't statistical, and leave out the method's own error."}, "search": ["the learned potential PET-MAD, with D3's dispersion, relaxed 32 placings of 4 pairs of endings, and has a work of separation of 3.96 J/m² for this one", "AlB₂ ends, before relaxing and in one cell of its face, in Al, B₂ at 1.6 Å", "NiAl ends, before relaxing and in one cell of its face, in Ni, Al at 0.8 Å, Ni at 1.6 Å, Al at 2.5 Å"], "other_endings": ["in the same DFT with AlB₂ ending in B₂, Al at 1.6 Å, which ranks 0.06 J/m² behind: contact potential −1.62 eV and work of separation 3.25 J/m², with a bare work function of 6.04 eV for AlB₂ and Ni–B nearest across (its joined cell's furthest atom, of B, moved 0.26 Å)", "in the same DFT with AlB₂ ending in B₂, Al at 1.6 Å and NiAl ending in Al, Ni at 0.8 Å, Al at 1.6 Å, Ni at 2.5 Å, which ranks 0.69 J/m² behind: contact potential −1.78 eV and work of separation 2.62 J/m², with a bare work function of 6.04 eV for AlB₂, a bare work function of 4.26 eV for NiAl and Al–B nearest across (its joined cell's furthest atom, of B, moved 0.31 Å)", "another pair of endings ties with the first, in this ranking or in the potential's alone, so its values could have come first"], "bonding": "shortest distance across 2.22 Å (Ni–Al, the film's atom first); contacts within 1.17 times their covalent radii and 0.7 Å of both atoms' shortest: Ni–Al 23.9 per nm² at 2.22–2.75 Å, Al–Al 9.9 per nm² at 2.58–2.83 Å", "structure": {"cell_A": [[-2.988, 10.352, 0.0], [-7.471, -7.764, 0.0], [0.0, 0.0, 38.4]], "symbols": "B B Al B B Al B B Al B B Al B B Al B B Al B B Al B B Al B B Al B B Al B B Al B B Al B B Al B B Al B B Al B B Al B B Al B B Al B B Al B B Al B B Al B B Al B B Al B B Al B B Al B B Al B B Al B B Al B B Al B B Al B B Al B B Al B B Al B B Al B B Al B B Al B B Al B B Al B B Al B B Al B B Al B B Al B B Al B B Al B B Al B B Al B B Al B B Al B B Al B B Al B B Al B B Al Al Ni Al Ni Al Ni Al Ni Al Ni Al Ni Al Ni Al Ni Al Ni Al Ni Al Ni Al Ni Al Ni Al Ni Al Ni Al Ni Al Ni Al Ni Al Ni Al Ni Al Ni Al Ni Al Ni Al Ni Al Ni Al Ni Al Ni Al Ni Al Ni Al Ni Al Ni Al Ni Al Ni Al Ni Al Ni Al Ni Al Ni Al Ni Al Ni Al Ni Al Ni Al Ni Al Ni Al Ni Al Ni Al Ni Al Ni Al Ni Al Ni", "substrate_atoms": 156, "positions_from_the_learned_potential_A": [[-5.96, -3.44, 7.36], [-4.47, -4.3, 7.36], [-5.96, -5.17, 8.87], [-5.97, -3.45, 10.61], [-4.47, -4.31, 10.61], [-5.98, -5.18, 12.21], [-5.98, -3.45, 13.84], [-4.48, -4.31, 13.84], [-5.97, -5.17, 15.53], [-5.98, -3.46, 17.11], [-4.49, -4.32, 17.18], [-6.39, -5.59, 19.69], [-7.46, -0.85, 7.36], [-5.96, -1.71, 7.36], [-7.46, -2.58, 8.87], [-7.46, -0.86, 10.61], [-5.97, -1.73, 10.61], [-7.47, -2.59, 12.21], [-7.47, -0.86, 13.84], [-5.98, -1.73, 13.84], [-7.46, -2.6, 15.46], [-7.48, -0.86, 17.01], [-6.0, -1.74, 17.06], [-7.43, -2.72, 18.76], [-8.95, 1.74, 7.36], [-7.46, 0.87, 7.36], [-8.95, 0.01, 8.87], [-8.96, 1.73, 10.61], [-7.46, 0.86, 10.61], [-8.96, 0.0, 12.21], [-8.96, 1.73, 13.84], [-7.47, 0.86, 13.84], [-8.97, -0.0, 15.45], [-8.98, 1.71, 17.01], [-7.5, 0.87, 17.11], [-8.97, -0.0, 18.77], [-4.47, -0.85, 7.36], [-2.98, -1.71, 7.36], [-4.47, -2.58, 8.87], [-4.47, -0.86, 10.61], [-2.98, -1.73, 10.61], [-4.48, -2.59, 12.21], [-4.48, -0.86, 13.84], [-2.99, -1.73, 13.84], [-4.5, -2.6, 15.53], [-4.51, -0.89, 17.12], [-3.0, -1.75, 17.05], [-4.68, -2.03, 19.69], [-5.96, 1.74, 7.36], [-4.47, 0.87, 7.36], [-5.96, 0.01, 8.87], [-5.97, 1.73, 10.61], [-4.47, 0.86, 10.61], [-5.98, 0.0, 12.21], [-5.98, 1.73, 13.84], [-4.48, 0.86, 13.84], [-5.99, -0.01, 15.45], [-6.0, 1.74, 17.05], [-4.51, 0.85, 17.06], [-6.09, 0.04, 18.6], [-7.46, 4.32, 7.36], [-5.96, 3.46, 7.36], [-7.46, 2.6, 8.87], [-7.46, 4.31, 10.61], [-5.97, 3.45, 10.61], [-7.47, 2.59, 12.21], [-7.47, 4.31, 13.84], [-5.98, 3.45, 13.84], [-7.48, 2.61, 15.46], [-7.48, 4.32, 17.11], [-5.99, 3.46, 17.04], [-7.4, 2.71, 18.76], [-2.98, 1.74, 7.36], [-1.48, 0.87, 7.36], [-2.98, 0.01, 8.87], [-2.98, 1.73, 10.61], [-1.49, 0.86, 10.61], [-2.99, 0.0, 12.21], [-2.99, 1.73, 13.84], [-1.49, 0.86, 13.84], [-3.0, -0.01, 15.45], [-3.0, 1.72, 17.1], [-1.48, 0.85, 17.07], [-3.01, -0.0, 18.56], [-4.47, 4.32, 7.36], [-2.98, 3.46, 7.36], [-4.47, 2.6, 8.87], [-4.47, 4.31, 10.61], [-2.98, 3.45, 10.61], [-4.48, 2.59, 12.21], [-4.48, 4.31, 13.84], [-2.99, 3.45, 13.84], [-4.49, 2.59, 15.45], [-4.5, 4.33, 17.11], [-2.99, 3.47, 17.07], [-4.49, 2.6, 18.56], [-5.96, 6.91, 7.36], [-4.47, 6.05, 7.36], [-5.96, 5.19, 8.87], [-5.97, 6.9, 10.61], [-4.47, 6.04, 10.61], [-5.98, 5.18, 12.21], [-5.98, 6.9, 13.84], [-4.48, 6.04, 13.84], [-6.0, 5.19, 15.52], [-5.99, 6.89, 17.11], [-4.49, 6.06, 17.06], [-5.44, 5.06, 19.69], [-7.46, -6.03, 7.36], [-8.95, 3.46, 7.36], [-10.45, 2.6, 8.87], [-7.46, -6.04, 10.61], [-8.96, 3.45, 10.61], [0.0, 0.0, 12.21], [-7.47, -6.04, 13.84], [-8.96, 3.45, 13.84], [-0.0, 0.0, 15.45], [-7.45, -6.04, 17.11], [-8.95, 3.44, 17.06], [-2.98, 10.25, 18.6], [-1.48, 4.32, 7.36], [-7.46, -4.3, 7.36], [-1.48, 2.6, 8.87], [-1.49, 4.31, 10.61], [-7.46, -4.31, 10.61], [-1.49, 2.59, 12.21], [-1.49, 4.31, 13.84], [-7.47, -4.31, 13.84], [-1.49, 2.59, 15.45], [-1.48, 4.32, 17.05], [-7.46, -4.31, 17.04], [-1.5, 2.57, 18.55], [-2.98, 6.91, 7.36], [-8.95, -1.71, 7.36], [-2.98, 5.19, 8.87], [-2.98, 6.9, 10.61], [-8.96, -1.73, 10.61], [-2.99, 5.18, 12.21], [-2.99, 6.9, 13.84], [-8.96, -1.73, 13.84], [-3.0, 5.18, 15.45], [-2.99, 6.89, 17.01], [-8.95, -1.72, 17.11], [-2.92, 5.24, 18.61], [-1.48, -0.85, 7.36], [-2.98, 8.64, 7.36], [-4.47, 7.77, 8.87], [-1.49, -0.86, 10.61], [-2.98, 8.63, 10.61], [-4.48, 7.76, 12.21], [-1.49, -0.86, 13.84], [-2.99, 8.63, 13.84], [-4.51, 7.75, 15.46], [-1.5, -0.89, 17.05], [-2.99, 8.59, 17.11], [-4.64, 7.79, 18.77], [-4.94, 0.38, 31.04], [-5.15, 2.72, 30.24], [-3.02, 1.74, 29.56], [-4.94, 0.38, 28.62], [-5.15, 2.72, 27.83], [-3.02, 1.74, 27.02], [-4.94, 0.38, 26.18], [-5.15, 2.71, 25.38], [-3.02, 1.74, 24.53], [-4.94, 0.37, 23.71], [-5.15, 2.7, 22.95], [-3.02, 1.73, 22.03], [-4.91, 0.41, 21.13], [-5.31, 2.78, 20.58], [-6.65, -3.32, 31.04], [-6.86, -0.98, 30.24], [-4.73, -1.96, 29.56], [-6.65, -3.32, 28.62], [-6.86, -0.98, 27.83], [-4.73, -1.96, 27.02], [-6.65, -3.32, 26.18], [-6.87, -0.98, 25.37], [-4.72, -1.96, 24.57], [-6.63, -3.31, 23.76], [-6.86, -0.97, 22.92], [-4.71, -1.95, 22.14], [-6.6, -3.28, 21.31], [-6.89, -1.01, 20.47], [-5.58, 7.4, 31.04], [-2.8, -0.61, 30.24], [-3.66, 8.76, 29.56], [-5.58, 7.4, 28.62], [-2.8, -0.61, 27.83], [-3.66, 8.76, 27.02], [-5.58, 7.4, 26.18], [-2.8, -0.6, 25.38], [-3.66, 8.76, 24.53], [-5.58, 7.38, 23.76], [-2.79, -0.6, 22.95], [-3.66, 8.77, 22.03], [-5.57, 7.35, 21.31], [-2.78, -0.77, 20.59], [-0.88, 0.75, 31.04], [-1.1, 3.09, 30.24], [-6.43, -5.66, 29.56], [-0.89, 0.75, 28.62], [-1.1, 3.09, 27.83], [-6.43, -5.66, 27.02], [-0.88, 0.75, 26.18], [-1.11, 3.1, 25.38], [-6.44, -5.66, 24.57], [-0.87, 0.75, 23.71], [-1.12, 3.1, 22.95], [-6.46, -5.65, 22.14], [-0.93, 0.76, 21.12], [-0.97, 3.2, 20.59], [-7.29, 3.71, 31.04], [-4.51, -4.3, 30.24], [-5.37, 5.06, 29.56], [-7.29, 3.71, 28.62], [-4.51, -4.3, 27.83], [-5.37, 5.06, 27.02], [-7.29, 3.71, 26.18], [-4.51, -4.3, 25.39], [-5.36, 5.06, 24.57], [-7.3, 3.71, 23.76], [-4.51, -4.3, 22.95], [-5.37, 5.04, 22.13], [-7.34, 3.73, 21.31], [-4.51, -4.3, 20.52], [-3.23, 4.08, 31.04], [-3.44, 6.42, 30.24], [-8.78, -2.33, 29.56], [-3.23, 4.08, 28.62], [-3.44, 6.42, 27.83], [-8.78, -2.33, 27.02], [-3.23, 4.08, 26.18], [-3.44, 6.42, 25.37], [-8.79, -2.33, 24.53], [-3.24, 4.08, 23.7], [-3.44, 6.41, 22.92], [-8.79, -2.33, 22.03], [-3.22, 4.03, 21.13], [-3.47, 6.45, 20.47], [-9.0, 0.01, 31.04], [-9.21, 2.35, 30.24], [-7.08, 1.37, 29.56], [-9.0, 0.01, 28.62], [-9.21, 2.35, 27.83], [-7.07, 1.37, 27.02], [-8.99, 0.01, 26.18], [-9.2, 2.35, 25.37], [-7.07, 1.36, 24.53], [-9.0, 0.01, 23.75], [-9.22, 2.35, 22.92], [-7.07, 1.36, 22.03], [-9.0, 0.01, 21.32], [-9.16, 2.35, 20.48]], "relaxed_positions_A": [[-5.96, -3.44, 7.36], [-4.47, -4.3, 7.36], [-5.96, -5.17, 8.87], [-5.97, -3.45, 10.61], [-4.47, -4.31, 10.61], [-5.98, -5.18, 12.21], [-5.98, -3.45, 13.84], [-4.48, -4.31, 13.84], [-5.95, -5.16, 15.57], [-5.98, -3.46, 17.12], [-4.49, -4.31, 17.13], [-6.35, -5.55, 19.78], [-7.46, -0.85, 7.36], [-5.96, -1.71, 7.36], [-7.46, -2.58, 8.87], [-7.46, -0.86, 10.61], [-5.97, -1.73, 10.61], [-7.47, -2.59, 12.21], [-7.47, -0.86, 13.84], [-5.98, -1.73, 13.84], [-7.45, -2.59, 15.49], [-7.47, -0.86, 17.04], [-5.99, -1.73, 17.08], [-7.38, -2.75, 18.85], [-8.95, 1.74, 7.36], [-7.46, 0.87, 7.36], [-8.95, 0.01, 8.87], [-8.96, 1.73, 10.61], [-7.46, 0.86, 10.61], [-8.96, 0.0, 12.21], [-8.96, 1.73, 13.84], [-7.47, 0.86, 13.84], [-8.97, -0.0, 15.49], [-8.97, 1.72, 17.04], [-7.49, 0.87, 17.12], [-8.96, -0.0, 18.85], [-4.47, -0.85, 7.36], [-2.98, -1.71, 7.36], [-4.47, -2.58, 8.87], [-4.47, -0.86, 10.61], [-2.98, -1.73, 10.61], [-4.48, -2.59, 12.21], [-4.48, -0.86, 13.84], [-2.99, -1.73, 13.84], [-4.49, -2.62, 15.57], [-4.5, -0.87, 17.11], [-3.0, -1.73, 17.07], [-4.65, -2.09, 19.77], [-5.96, 1.74, 7.36], [-4.47, 0.87, 7.36], [-5.96, 0.01, 8.87], [-5.97, 1.73, 10.61], [-4.47, 0.86, 10.61], [-5.98, 0.0, 12.21], [-5.98, 1.73, 13.84], [-4.48, 0.86, 13.84], [-5.99, -0.02, 15.47], [-5.99, 1.73, 17.06], [-4.5, 0.86, 17.05], [-6.05, 0.03, 18.65], [-7.46, 4.32, 7.36], [-5.96, 3.46, 7.36], [-7.46, 2.6, 8.87], [-7.46, 4.31, 10.61], [-5.97, 3.45, 10.61], [-7.47, 2.59, 12.21], [-7.47, 4.31, 13.84], [-5.98, 3.45, 13.84], [-7.48, 2.61, 15.5], [-7.48, 4.32, 17.12], [-5.99, 3.46, 17.07], [-7.39, 2.77, 18.86], [-2.98, 1.74, 7.36], [-1.48, 0.87, 7.36], [-2.98, 0.01, 8.87], [-2.98, 1.73, 10.61], [-1.49, 0.86, 10.61], [-2.99, 0.0, 12.21], [-2.99, 1.73, 13.84], [-1.49, 0.86, 13.84], [-3.0, -0.02, 15.46], [-2.99, 1.72, 17.11], [-1.49, 0.85, 17.06], [-3.02, -0.03, 18.6], [-4.47, 4.32, 7.36], [-2.98, 3.46, 7.36], [-4.47, 2.6, 8.87], [-4.47, 4.31, 10.61], [-2.98, 3.45, 10.61], [-4.48, 2.59, 12.21], [-4.48, 4.31, 13.84], [-2.99, 3.45, 13.84], [-4.5, 2.6, 15.46], [-4.49, 4.33, 17.1], [-2.99, 3.46, 17.06], [-4.5, 2.62, 18.6], [-5.96, 6.91, 7.36], [-4.47, 6.05, 7.36], [-5.96, 5.19, 8.87], [-5.97, 6.9, 10.61], [-4.47, 6.04, 10.61], [-5.98, 5.18, 12.21], [-5.98, 6.9, 13.84], [-4.48, 6.04, 13.84], [-6.01, 5.19, 15.57], [-5.99, 6.9, 17.12], [-4.48, 6.05, 17.08], [-5.49, 5.06, 19.77], [-7.46, -6.03, 7.36], [-8.95, 3.46, 7.36], [-10.45, 2.6, 8.87], [-7.46, -6.04, 10.61], [-8.96, 3.45, 10.61], [0.0, 0.0, 12.21], [-7.47, -6.04, 13.84], [-8.96, 3.45, 13.84], [0.02, -0.0, 15.47], [-7.46, -6.05, 17.1], [-8.96, 3.44, 17.08], [-2.98, 10.29, 18.64], [-1.48, 4.32, 7.36], [-7.46, -4.3, 7.36], [-1.48, 2.6, 8.87], [-1.49, 4.31, 10.61], [-7.46, -4.31, 10.61], [-1.49, 2.59, 12.21], [-1.49, 4.31, 13.84], [-7.47, -4.31, 13.84], [-1.47, 2.59, 15.45], [-1.49, 4.31, 17.05], [-7.47, -4.32, 17.06], [-1.47, 2.58, 18.59], [-2.98, 6.91, 7.36], [-8.95, -1.71, 7.36], [-2.98, 5.19, 8.87], [-2.98, 6.9, 10.61], [-8.96, -1.73, 10.61], [-2.99, 5.18, 12.21], [-2.99, 6.9, 13.84], [-8.96, -1.73, 13.84], [-3.0, 5.19, 15.47], [-2.99, 6.89, 17.04], [-8.96, -1.72, 17.12], [-2.94, 5.21, 18.65], [-1.48, -0.85, 7.36], [-2.98, 8.64, 7.36], [-4.47, 7.77, 8.87], [-1.49, -0.86, 10.61], [-2.98, 8.63, 10.61], [-4.48, 7.76, 12.21], [-1.49, -0.86, 13.84], [-2.99, 8.63, 13.84], [-4.51, 7.74, 15.49], [-1.5, -0.88, 17.06], [-2.99, 8.61, 17.12], [-4.7, 7.75, 18.86], [-4.96, 0.39, 31.15], [-5.17, 2.73, 30.35], [-3.04, 1.74, 29.67], [-4.96, 0.39, 28.73], [-5.17, 2.73, 27.94], [-3.04, 1.74, 27.13], [-4.96, 0.39, 26.29], [-5.16, 2.71, 25.47], [-3.02, 1.74, 24.63], [-4.94, 0.37, 23.79], [-5.15, 2.7, 23.02], [-3.01, 1.73, 22.15], [-4.89, 0.38, 21.22], [-5.33, 2.74, 20.65], [-6.67, -3.31, 31.15], [-6.88, -0.97, 30.35], [-4.74, -1.95, 29.67], [-6.67, -3.31, 28.73], [-6.88, -0.97, 27.94], [-4.74, -1.95, 27.13], [-6.66, -3.31, 26.29], [-6.88, -0.97, 25.46], [-4.73, -1.95, 24.67], [-6.65, -3.29, 23.86], [-6.86, -0.96, 22.99], [-4.68, -1.94, 22.21], [-6.59, -3.28, 21.43], [-6.89, -1.03, 20.54], [-5.6, 7.41, 31.15], [-2.82, -0.6, 30.35], [-3.68, 8.77, 29.67], [-5.6, 7.41, 28.73], [-2.82, -0.6, 27.94], [-3.68, 8.77, 27.13], [-5.6, 7.41, 26.29], [-2.8, -0.59, 25.47], [-3.66, 8.78, 24.64], [-5.57, 7.41, 23.87], [-2.78, -0.58, 23.03], [-3.66, 8.77, 22.16], [-5.56, 7.33, 21.43], [-2.72, -0.8, 20.66], [-0.9, 0.76, 31.15], [-1.11, 3.1, 30.35], [-6.45, -5.65, 29.67], [-0.9, 0.76, 28.73], [-1.11, 3.1, 27.94], [-6.45, -5.65, 27.13], [-0.9, 0.76, 26.29], [-1.13, 3.1, 25.47], [-6.45, -5.65, 24.67], [-0.87, 0.77, 23.8], [-1.12, 3.1, 23.02], [-6.46, -5.65, 22.21], [-0.9, 0.78, 21.22], [-0.97, 3.23, 20.65], [-7.31, 3.72, 31.15], [-4.53, -4.29, 30.35], [-5.38, 5.07, 29.67], [-7.31, 3.72, 28.73], [-4.53, -4.29, 27.94], [-5.38, 5.07, 27.13], [-7.3, 3.72, 26.29], [-4.52, -4.29, 25.5], [-5.37, 5.06, 24.67], [-7.31, 3.71, 23.86], [-4.51, -4.3, 23.08], [-5.35, 5.02, 22.21], [-7.34, 3.72, 21.43], [-4.5, -4.31, 20.71], [-3.25, 4.09, 31.15], [-3.46, 6.43, 30.35], [-8.8, -2.32, 29.67], [-3.25, 4.09, 28.73], [-3.46, 6.43, 27.94], [-8.8, -2.32, 27.13], [-3.25, 4.09, 26.29], [-3.46, 6.43, 25.46], [-8.8, -2.33, 24.63], [-3.25, 4.09, 23.79], [-3.43, 6.42, 22.99], [-8.79, -2.35, 22.15], [-3.24, 4.03, 21.22], [-3.45, 6.46, 20.54], [-9.01, 0.02, 31.15], [-9.22, 2.36, 30.35], [-7.09, 1.38, 29.67], [-9.01, 0.02, 28.73], [-9.22, 2.36, 27.94], [-7.09, 1.38, 27.13], [-9.01, 0.02, 26.29], [-9.21, 2.36, 25.46], [-7.07, 1.36, 24.63], [-9.0, 0.02, 23.85], [-9.22, 2.34, 22.99], [-7.05, 1.36, 22.15], [-8.99, 0.01, 21.43], [-9.14, 2.33, 20.54]], "largest_force_eV_per_A": 0.056}, "notes_on_the_results": {"warnings": ["The crystals have begun to react or mix, and the values include that. These atoms have lost at least half of their shortest bonds to their own crystal, and are bonded to the other: 3 Al of AlB₂ (from B to Ni)."]}, "run_times": ["structure search with the learned potential PET-MAD and D3 (254 atoms): 530 s on 16 vCPUs (AMD EPYC).", "r²SCAN+rVV10 relaxation of a slab in our DFT code, 7 runs (98 to 254 atoms): 108 to 686 s each on 16 vCPUs (Intel Xeon).", "r²SCAN+rVV10 single point of a slab in our DFT code, 7 runs (98 to 254 atoms): 117 to 1,495 s each on 16 vCPUs (Intel Xeon)."]}